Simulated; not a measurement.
{"reaction": "[RuO(OH)₄] + C₃H₄O₄ ⇌ [RuO₂(C₃H₃O₄)(OH)(H₂O)] + H₂O", "what": "Exchange of hydroxide, oxide or water for C₃H₄O₄, to give Ru(VI) with 1 × malonate, at a net charge of 0", "ligand": {"name": "malonate", "as_a_neutral_molecule": "C₃H₄O₄", "SMILES_without_its_movable_protons,_and_with_its_donors_numbered": "[O-:1]C(=[O:2])CC([O-:3])=[O:4]"}, "about": "An equilibrium in water at 25 °C and infinite dilution, of the sort that decides what wet etches, cleans and polishes dissolve and keep in solution. A complex here has one central atom, and is given in its lowest form found, with whatever number of bound waters that has. Ions and ligands are crossed to fill series, so many of these species would really precipitate, polymerise or react further, or form too slowly to be seen, and none of that is considered.", "series": ["Exchange of hydroxide, oxide or water for C₃H₄O₄, to give M(VI) with 1 × malonate, at a net charge of 0", "Exchange of hydroxide, oxide or water for L, with a charge of 0, to give Ru(VI) with 1 × L, at a net charge of 0", "Exchange of hydroxide, oxide or water for C₃H₄O₄, to give Ru(VI) with n × malonate, at a net charge of 0", "Exchange of hydroxide, oxide or water for C₃H₄O₄, to give Ru(VI) with 1 × malonate, at a net charge of q"], "method": {"solvent": "There are two models of the water, both inside a continuum. The fuller one gives each solute 12 explicit outer waters, beyond any that are bound to its centre. The other has no outer waters. The continuum has no hydrogen bonds, and hydrates small or highly charged ions too weakly, so without outer waters a reaction that neutralises charge is often too favourable by many powers of ten.", "structures": "The learned potential OrbMol-v2, with a cheap continuum and corrections from DFT, searched the number of bound waters, the donors, the protons' places, the shape and the conformation. The lowest forms were then relaxed in B3LYP-D4 by PySCF, in C-PCM water with SMD's radii, with def2-SVP on H to F, def2-TZVP on heavier atoms (less the main groups' f functions), and diffuse functions on N, chalcogens and halogens. They were ranked by their free energy in ωB97M-V, the main method, less 8 kJ/mol for each bound water, which is our estimate of its gain from outer waters. The lowest was given outer waters, as were any close second and any likely form with one or two more bound waters, which may last only among outer ones. The lowest of those was then taken, by that method and the potential's vibrations, or by DFT's own where those were in doubt. It's used in every method. The model with no outer waters uses the form from which that cluster was begun, which needn't be its own lowest. Except under its clusters, a species is described below as it is with no outer waters.", "outer_waters": "The learned potential searched about 250 arrangements of the outer waters on that form, and B3LYP-D4 relaxed the whole of the likeliest cluster in which the solute keeps its protons and ligands. Its vibrations are from one-sided differences of DFT's forces, less the potential's estimate of their anharmonic error. A solute X has the chemical potential of X(H₂O)₁₂, less that of (H₂O)₁₂ at a twelfth of the liquid's concentration. One minimum so stands for the liquid's many arrangements. Bound waters may come off as it relaxes, which leaves more than 12 outer ones, and those further ones are subtracted at water's own chemical potential. The solute's conformation isn't searched again among the waters, so it may keep an inner hydrogen bond that they would really open. A free ligand, or an ion with only water's ligands, usually has the mean of two or three independent searches. Any CCSD(T) value with outer waters is ωB97M-V's, plus what CCSD(T) changes in the reaction without them, in which each proton is for this counted as H₃O⁺ less H₂O. There is none if a species has another form among the waters.", "free_energies": "All methods share the terms for nuclear motion: a rigid rotor with B3LYP-D4's unscaled harmonic vibrations, from differences of its forces, with Grimme's free-rotor entropy for modes under about 100 cm⁻¹. Small imaginary wavenumbers, which waters' nearly free turns often give, count as real. The terms include the spin's multiplicity and the symmetry number, which for a complex and its clusters is that of its donors on the nearest ideal polyhedron, halved if it's chiral and its ligand isn't. A linear complex has the whole molecule's, if that is larger. Other forms, conformers and orbital degeneracy aren't counted. Solutes are at 1 mol/L, and water is the pure liquid.", "stand_ins": "So it searched again, with a closed-shell element standing in for the centre, for the outer waters of [RuO(OH)₄], and for the outer waters of [RuO₂(C₃H₃O₄)(OH)(H₂O)]. DFT relaxed both results with the real element, and the second was taken if it was clearly lower or a new form.", "open_forms": "Where one of the free ligand's lowest forms was closed by a hydrogen bond from an acidic OH, its open conformers were searched too, and the lowest was also given outer waters, unless it lay far higher.", "energies": "Final energies are single points by PySCF, in the def2-TZVPD basis with density fitting, in SMD's continuum of water at 25 °C, with SMD18's radii for Br and I and at least 2 Å for each metal. Elements past Kr have def2's scalar-relativistic core potentials, and there is no other relativity, no spin–orbit coupling and no counterpoise correction. The second continuum is C-PCM, with 1.2 times the van der Waals radii (1.32 Å for H, and at least 2.4 Å for metals) and no surface tensions. The values in a vacuum are on the same structures. There most ions with two or more negative charges don't bind their last electrons, which only the basis holds in. Open shells are unrestricted. Several fillings of the centre's open shell were tried where its levels lie close.", "water": "With outer waters, a water molecule's chemical potential is the step from (H₂O)₁₂ to (H₂O)₁₃, by the means of about 16 searches of each. Without them, it's that of one molecule in the continuum, at 55.34 mol/L.", "properties": "Charges, spins and Wiberg's bond orders are of ωB97M-V's orbitals in SMD, in intrinsic atomic orbitals that are built on the free atoms' Hartree–Fock orbitals. The frontier levels are that calculation's too, where the lowest empty one is often a diffuse state, and the dipole is about the centre of mass.", "tests": "Of 464 species that were searched again with twice the starts, 13 came out over 14 kJ/mol lower with outer waters, which is 2.5 powers of ten in a constant, and 13 as much higher. The largest fall was 25 kJ/mol. Of 925 searches of outer waters on ions that had several, 1 ended over 25 kJ/mol above their middle one, or the lower of two. Such a stray is left out, but wouldn't be noticed in a complex with a ligand, which nearly always has only one. In 189 reactions with no outer waters, ωB97M-V/def2-QZVPPD was 2.9 kJ/mol from the main method on average (4.2% of their free energies' mean size). In 189 reactions with no outer waters, ωB97M-V by Psi4 was 0.9 kJ/mol from the main method on average (1.3% of their free energies' mean size).", "runs": "The runs below include those on rival forms, whose warnings needn't apply to the forms that are used."}, "doubts": ["Some of these results are doubtful; see the notes after them."], "second_search": {"about": "The species were searched again, with twice the starts and other random numbers, and their outer waters once more. The record's other values are the first search's.", "equation": "[RuO(OH)₄] + C₃H₄O₄ ⇌ [RuO₂(C₃H₂O₄)(H₂O)] + 2 H₂O", "ωB97M-V's log₁₀ K of exchange": {"with 12 outer waters": -3.1, "with no outer waters": -5.1}}, "species": [{"species": "[RuO(OH)₄]", "spin": "singlet", "spins_tried": ["triplet", "singlet"], "coordination_number": 5, "shape": "distorted square pyramidal", "bonds_to_the_centre": [{"donor": "O", "B3LYP-D4_lengths_Å": [1.636], "ωB97M-V_bond_orders": [1.68]}, {"donor": "OH", "B3LYP-D4_lengths_Å": [1.892, 1.893, 1.893, 1.893], "ωB97M-V_bond_orders": [0.7, 0.7, 0.7, 0.7]}], "ωB97M-V_charges_e": {"Ru": 1.88, "OH, on average": -0.37, "O": -0.41}, "most_positive_proton": {"on": "O", "ωB97M-V_charge_e": 0.408, "B3LYP-D4_bond_length_Å": 0.976}, "ωB97M-V_levels_eV": {"highest filled": -11.274, "lowest empty": -1.442}, "ωB97M-V_dipole_D": 0.6, "symmetry_number": 4, "searched": {"relaxations by the learned potential": 660, "constitutions ranked by DFT": 39}, "its_clusters_with_outer_waters": [{"hydrogen_bonds_given_to_the_outer_waters": 3, "hydrogen_bonds_taken_from_them": 4, "ωB97M-V_charge_on_them_e": 0.06, "B3LYP-D4_bonds_to_the_centre_Å": {"O": [1.637], "OH": [1.889, 1.89, 1.891, 1.909]}}, {"hydrogen_bonds_given_to_the_outer_waters": 4, "hydrogen_bonds_taken_from_them": 5, "ωB97M-V_charge_on_them_e": 0.05, "B3LYP-D4_bonds_to_the_centre_Å": {"O": [1.636], "OH": [1.89, 1.891, 1.895, 1.902]}}, {"hydrogen_bonds_given_to_the_outer_waters": 3, "hydrogen_bonds_taken_from_them": 5, "ωB97M-V_charge_on_them_e": 0.02, "B3LYP-D4_bonds_to_the_centre_Å": {"O": [1.636], "OH": [1.887, 1.889, 1.899, 1.905]}}]}, {"species": "C₃H₄O₄", "spin": "singlet", "the_ligands'_movable_protons_are_on": {"carboxyl O": 2}, "most_positive_proton": {"on": "O", "ωB97M-V_charge_e": 0.434, "B3LYP-D4_bond_length_Å": 0.977}, "ωB97M-V_most_negative_donor's_charge_e": -0.59, "ωB97M-V_levels_eV": {"highest filled": -10.992, "lowest empty": 0.852}, "ωB97M-V_dipole_D": 4.01, "symmetry_number": 1, "searched": {"relaxations by the learned potential": 352, "constitutions ranked by DFT": 2}, "its_clusters_with_outer_waters": [{"hydrogen_bonds_given_to_the_outer_waters": 2, "hydrogen_bonds_taken_from_them": 4, "ωB97M-V_charge_on_them_e": 0.11}, {"hydrogen_bonds_given_to_the_outer_waters": 2, "hydrogen_bonds_taken_from_them": 5, "ωB97M-V_charge_on_them_e": 0.05}, {"hydrogen_bonds_given_to_the_outer_waters": 2, "hydrogen_bonds_taken_from_them": 3, "ωB97M-V_charge_on_them_e": 0.13}]}, {"species": "[RuO₂(C₃H₃O₄)(OH)(H₂O)]", "spin": "triplet", "spins_tried": ["triplet", "singlet"], "ωB97M-V_⟨S²⟩": 2.011, "coordination_number": 5, "shape": "trigonal bipyramidal", "opposite_each_other": ["H₂O and carboxyl O of C₃H₃O₄"], "bonds_to_the_centre": [{"donor": "carboxyl O of C₃H₃O₄", "B3LYP-D4_lengths_Å": [1.998], "ωB97M-V_bond_orders": [0.44]}, {"donor": "O", "B3LYP-D4_lengths_Å": [1.709, 1.712], "ωB97M-V_bond_orders": [1.5, 1.49]}, {"donor": "OH", "B3LYP-D4_lengths_Å": [1.867], "ωB97M-V_bond_orders": [0.7]}, {"donor": "H₂O", "B3LYP-D4_lengths_Å": [2.125], "ωB97M-V_bond_orders": [0.27]}], "ωB97M-V_charges_e": {"Ru": 1.77, "C₃H₃O₄": -0.61, "OH": -0.37, "O, on average": -0.5, "H₂O": 0.22}, "ωB97M-V_spin_on_the_centre": 0.86, "the_ligands'_movable_protons_are_on": {"carboxyl O": 1}, "most_positive_proton": {"on": "O", "ωB97M-V_charge_e": 0.455, "B3LYP-D4_bond_length_Å": 0.975}, "ωB97M-V_levels_eV": {"highest filled": -10.336, "lowest empty": -2.194}, "ωB97M-V_dipole_D": 14.77, "symmetry_number": 1, "searched": {"relaxations by the learned potential": 400, "constitutions ranked by DFT": 56}, "B3LYP-D4_atoms_Å": "Ru 0.000 0.000 0.000; O 1.829 -6.040 -2.036; C 1.074 -5.202 -1.571; O -0.162 -5.520 -1.222; C 1.527 -3.765 -1.373; C 0.517 -2.776 -0.822; O -0.627 -3.106 -0.495; O 0.993 -1.572 -0.732; H 1.904 -3.389 -2.337; H 2.400 -3.778 -0.699; O 1.559 0.958 -0.369; O -0.323 -0.731 1.511; O -1.325 -0.131 -1.076; O -0.723 1.893 0.639; H -0.617 -4.696 -0.868; H 2.260 0.394 -0.750; H -1.643 1.873 0.959; H -0.193 2.274 1.364", "its_clusters_with_outer_waters": [{"hydrogen_bonds_given_to_the_outer_waters": 3, "hydrogen_bonds_taken_from_them": 4, "ωB97M-V_charge_on_them_e": 0.2, "B3LYP-D4_bonds_to_the_centre_Å": {"carboxyl O of C₃H₃O₄": [2.023], "O": [1.71, 1.721], "OH": [1.837], "H₂O": [2.075]}}], "the_first_cluster's_B3LYP-D4_atoms_Å": "Ru 0.000 0.000 0.000; O 3.866 -5.081 -1.625; C 2.849 -4.632 -1.111; O 2.256 -5.271 -0.123; C 2.221 -3.346 -1.610; C 1.210 -2.670 -0.704; O 0.649 -3.302 0.206; O 1.015 -1.436 -1.000; H 1.703 -3.590 -2.555; H 3.017 -2.640 -1.871; O 1.386 1.115 -0.459; O -0.043 -0.857 1.479; O -1.421 -0.226 -0.944; O -0.832 1.679 0.890; H 1.487 -4.709 0.199; H 2.270 0.664 -0.748; H -1.553 1.390 1.533; H -0.134 2.153 1.458; O 4.040 -0.955 -3.526; H 4.606 -0.387 -4.071; H 4.510 -1.825 -3.486; O 2.262 -1.771 2.814; H 1.533 -1.693 2.171; H 2.217 -0.904 3.281; O -0.155 -2.802 4.251; H 0.740 -2.624 3.904; H -0.671 -3.070 3.456; O 1.666 0.708 3.983; H 2.135 0.966 4.791; H 0.751 0.437 4.278; O -3.301 -1.418 1.077; H -2.870 -1.113 0.258; H -2.730 -2.164 1.381; O 3.694 0.157 -1.029; H 3.890 -0.552 -0.367; H 3.805 -0.263 -1.918; O -2.581 0.696 2.588; H -3.360 1.215 2.840; H -2.925 -0.095 2.086; O -0.812 -0.128 4.640; H -0.672 -1.097 4.514; H -1.443 0.141 3.938; O 4.259 -1.722 0.897; H 3.571 -1.761 1.606; H 4.327 -2.629 0.563; O 0.998 2.804 2.365; H 0.654 3.509 2.934; H 1.291 2.086 2.985; O 5.277 -3.423 -3.397; H 4.795 -4.019 -2.781; H 6.172 -3.359 -3.031; O -1.553 -3.404 1.895; H -0.808 -3.305 1.260; H -1.856 -4.319 1.795"}], "notes_on_the_results": {"doubts": ["[RuO(OH)₄]: In a cluster with outer waters: It has an imaginary wavenumber of 113i cm⁻¹, which was counted as real, so it may not be a minimum."]}, "run_times": ["a search by a learned potential (OrbMol-v2, with a cheap continuum), with single points by B3LYP-D4 in C-PCM water in PySCF, 4 runs (3 to 13 atoms): 18 to 197 s each on 8 vCPUs (AMD EPYC).", "relaxation of the likeliest forms by B3LYP-D4 in C-PCM water, in PySCF, 10 runs (10 to 21 atoms): 38 to 2,558 s each on 8 vCPUs (AMD EPYC, Intel Xeon).", "a search by a learned potential (OrbMol-v2, with a cheap continuum), with single points and forces by B3LYP-D4 in C-PCM water in PySCF, 4 runs (11 to 13 atoms): 103 to 209 s each on 8 vCPUs (AMD EPYC, Intel Xeon).", "relaxation of the likeliest forms by B3LYP-D4 in C-PCM water, in PySCF, 6 runs (3 to 11 atoms): 17 to 259 s each on 4 vCPUs (AMD EPYC, Intel Xeon).", "vibrations by B3LYP-D4 in C-PCM water, in PySCF, 9 runs (3 to 11 atoms): 5 to 472 s each on 4 vCPUs (AMD EPYC, Intel Xeon).", "def2-TZVPD single points in PySCF, in four functionals in SMD water, and in ωB97M-V also in C-PCM and a vacuum, 41 runs (3 to 21 atoms): 11 to 1,500 s each on 4 vCPUs (AMD EPYC, Intel Xeon).", "a search for forms with more bound waters by a learned potential (OrbMol-v2, with a cheap continuum), with single points by B3LYP-D4 in C-PCM water in PySCF, 4 runs (13 to 21 atoms): 34 to 317 s each on 8 vCPUs (AMD EPYC, Intel Xeon).", "a search of outer waters by a learned potential (OrbMol-v2, with a cheap continuum), 22 runs (46 to 57 atoms): 559 to 1,184 s each on 32 vCPUs (AMD EPYC, Intel Xeon).", "relaxation with outer waters by B3LYP-D4 in C-PCM water, in PySCF, 34 runs (46 to 57 atoms): 398 to 2,687 s each on 16 vCPUs (AMD EPYC, Intel Xeon).", "a search of outer waters by a learned potential (OrbMol-v2, with a cheap continuum), with a closed-shell stand-in for the centre, 14 runs (46 to 57 atoms): 616 to 2,208 s each on 32 vCPUs (AMD EPYC, Intel Xeon).", "def2-TZVPD single points in PySCF, in three functionals in SMD water, 16 runs (46 to 47 atoms): 655 to 1,621 s each on 16 vCPUs (AMD EPYC, Intel Xeon).", "vibrations with outer waters by B3LYP-D4 in C-PCM water, in PySCF, 18 runs (46 to 54 atoms): 1,044 to 3,598 s each on 32 vCPUs (AMD EPYC, Intel Xeon).", "a search by a learned potential (OrbMol-v2, with a cheap continuum), with single points and forces by B3LYP-D4 in C-PCM water in PySCF, 8 runs (11 to 21 atoms): 103 to 4,161 s each on 16 vCPUs (AMD EPYC, Intel Xeon).", "vibrations by B3LYP-D4 in C-PCM water, in PySCF, 6 runs (15 to 18 atoms): 293 to 545 s each on 16 vCPUs (AMD EPYC, Intel Xeon).", "relaxation with outer waters by B3LYP-D4 in C-PCM water, in PySCF, 2 runs (54 atoms): 2,140 to 2,347 s each on 32 vCPUs (AMD EPYC).", "def2-TZVPD single points in PySCF, in three functionals in SMD water, 5 runs (51 to 54 atoms): 1,223 to 1,514 s each on 32 vCPUs (AMD EPYC).", "a search by a learned potential (OrbMol-v2, with a cheap continuum), with single points by B3LYP-D4 in C-PCM water in PySCF (11 atoms): 147 s on 16 vCPUs (AMD EPYC).", "relaxation of the likeliest forms by B3LYP-D4 in C-PCM water, in PySCF (21 atoms): 2,889 s on 16 vCPUs (AMD EPYC)."]}